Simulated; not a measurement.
{"formula": "Pd3VS4", "space_group": "P-43m", "property": "relaxed structure and formation energy", "method": {"name": "r²SCAN", "program": "dft", "known_error": "On compounds other than oxides and halides in our tests, it missed measured formation enthalpies by 0.06 eV per atom and volumes by 1.6% on average. Its competing phases and elements may have used any of our builds. Put on one zero, their energies agreed within 0.13 meV per atom in nine of ten, but about one magnetic run in fifty ended in another state."}, "notes": ["A learned potential took the relaxation's first steps, and DFT finished it. No distortion of lower symmetry was looked for, except any that an order of spins or orbitals brings, so the crystal may be unstable against one.", "The hull is built from a list of measured and predicted phases of these elements, in the same method. Most of those were relaxed by a learned potential and then loosely by DFT, which in a few left the potential's cell as it was.", "In our tests the cohesive energies of 22 transition metals missed by 0.4 eV per atom on average, and a compound carries its elements' errors in proportion.", "The states at the Fermi level are averaged over about 0.1 eV.", "The formation energy is relative to fcc Pd (ferromagnetic in r²SCAN, unlike the real metal; the moments lower that metal by about 10 meV per Pd atom), bcc V and orthorhombic S₈.", "Our list of phases has no other structure of this formula, so none was compared."], "caution": "Some of these results are doubtful; see the notes after them.", "structure": {"cell": {"a": 5.658}, "sites": [["Pd", "3c", 0, 0.5, 0.5], ["V", "1b", 0.5, 0.5, 0.5], ["S", "4e", 0.2748, 0.2748, 0.2748]], "relaxed_in": "r²SCAN", "before_relaxation": {"source": "a calculated one from the Alexandria database", "space_group": "P-43m", "cell": {"a": 5.695}, "sites": [["Pd", "3c", 0, 0.5, 0.5], ["V", "1b", 0.5, 0.5, 0.5], ["S", "4e", 0.2747, 0.2747, 0.2747]]}}, "values": {"formation_energy_eV_per_atom": -0.56, "energy_above_hull_meV_per_atom": 135, "cohesive_energy_eV_per_atom": 4.16, "band_gap_eV": 0.0, "states_at_fermi_level_per_eV_per_atom": 1.27, "unenhanced_sommerfeld_coefficient_mJ_per_K2_per_mol_of_atoms": 3.0, "density_g_per_cm3": 4.57, "volume_Å3_per_atom": 22.64, "magnetic_order": "none", "dimensions_of_bonding": 3, "is_polar": false, "nearest_neighbours_Å": {"V–S": 2.21, "Pd–S": 2.38}, "neighbours": {"Pd": "4 S at 2.38 Å and 2 V at 2.83 Å [PdS₄ tetrahedron, angles 98 to 115°]", "V": "4 S at 2.21 Å and 6 Pd at 2.83 Å [VS₄ tetrahedron]", "S": "1 V at 2.21 Å and 3 Pd at 2.38 Å"}, "lowest_mixture_of_other_formulas": [{"formula": "PdS", "space_group": "P4_2/m", "share_of_atoms": 0.602, "formation_energy_eV_per_atom": -0.467, "structure_is_from": "the Materials Project"}, {"formula": "V3S4", "space_group": "C2/m", "share_of_atoms": 0.292, "formation_energy_eV_per_atom": -1.304, "structure_is_from": "the Materials Project"}, {"formula": "Pd16S7", "space_group": "I-43m", "share_of_atoms": 0.106, "formation_energy_eV_per_atom": -0.315, "structure_is_from": "the Materials Project"}], "energy_above_that_mixture_meV_per_atom": 135}, "notes_on_the_results": {"notes": ["In a separate calculation of its elastic constants at 0 K, a strain lowered the structure's energy, so it came out mechanically unstable. These values are for it undistorted.", "Through its 4 S, Pd shares edges with 2 V, and corners with 8 Pd (Pd–S–Pd 114°). Through its 4 S, V shares edges with 6 Pd.", "Weak moments appear on a coarse mesh of k-points, but not on the finest."]}, "run_times": {"relaxation_and_ground_state": ["The learned potential PET-OMat, first guess at the structure, which DFT may not use (8 atoms): 10 s on 4 vCPUs (AMD EPYC).", "r²SCAN single point, 11 runs (8 atoms): from 6 s (256 k-points, light settings) to 24 s (500 k-points, spin-polarised) on 4 vCPUs (AMD EPYC), summing to 2.7 min.", "r²SCAN single point, 5 runs (16 atoms, 128 k-points, spin-polarised, light settings): 13 to 26 s each on 16 vCPUs (AMD EPYC), summing to 94 s.", "r²SCAN relaxation (8 atoms, 256 k-points, spin-polarised, 5 steps): 11 s on 16 vCPUs (AMD EPYC).", "r²SCAN single point with band energies (8 atoms, 256 k-points, bands at 55 k-points): 14 s on 4 vCPUs (AMD EPYC).", "Together these used 40 vCPU-minutes."]}}